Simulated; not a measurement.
{"material": "amorphous SiO₂/largely crystalline HfO₂ with an oxide layer of 75% Sc and 25% Nb", "family": "dipole layers between amorphous silica and largely crystalline hafnia", "design": {"dopant": "Sc", "codopant": "Nb", "share": 25}, "added_cations_1e14_per_cm2": {"Nb": 1.81, "Sc": 5.44}, "method": "Learned potentials made this structure. NEP89 quenched the two films, and PET-MAD relaxed them, and then, with every mass set to 25 u, melted the middle of the stack at 5000 K, held it at 3200 K for 4.5 ps, cooled it to 1400 K in 9 ps and then to 100 K, and relaxed it. r²SCAN at 500 eV (PAW, Γ point, dipole correction) then relaxed it for up to 12 steps, towards 0.12 eV/Å. Atoms tagged 0 stayed where the potentials put them, and those tagged 2 moved as one body. The undoped stacks' and crystalline oxides' values were calculated beforehand in the DFT code, with the same PAW files. A threshold shift is the vacuum step of a blank, which is the same stack with a layer of HfO₂, less this stack's.", "check_against_measurements": "This method missed its check: for six elements, differences between mean shifts were 0.32 V off, where 0.25 was allowed and predicting no change gives 0.44. That supports a large change's direction, and not its size. The other quantities are unchecked. No measured shift was compared for Nb. Measured with Sc alone, in other stacks: −0.05 V for a whole film of its oxide, with fixed charge taken out (Adachi et al., ECS Transactions 11(4), 157, 2007).", "limits": "There is no silicon channel, gate metal or fixed charge, and the layer was put at the interface by hand. The potentials have no explicit long-range electrostatics. PET-MAD's energies favour large dipoles more than r²SCAN's do, so it probably exaggerates differences between layers. The slab's free faces can set its gap. The melt's height is fixed by an assumed volume for each oxide, which the added thickness mostly repeats.", "note": "This is one small glass. Its step scatters from glass to glass by 0.6 to 1.2 V, depending on the layer, so only the mean of many is a prediction. A state's shares are as the DFT code divides it among the atoms, and another division would give other shares.", "zero_of_the_shifts": "The blank only adds HfO₂ to HfO₂, which should shift nothing, yet its vacuum step lies 0.26 ± 0.05 V from that of the stack with no layer, for an unknown cause. So the zero of these shifts is unsure by about that much, and those from the blank were mostly more negative than the measured ones. This layer's mean shift is negative from the blank and positive from the stack with no layer, so the calculation doesn't show which way it moves a threshold.", "threshold_shift_of_all_cells_V": {"mean": -0.209, "standard_error": 0.058, "cells": 128, "mean_from_the_stack_with_no_layer": 0.055}, "r2SCAN": {"vacuum_step_hafnia_less_silica_eV": 0.698, "slab_gap_eV": 2.704, "highest_filled_state_shares": {"Si": 0.0, "O": 0.95, "Hf": 0.05, "Sc": 0.0, "Nb": 0.0}, "lowest_empty_state_shares": {"Si": 0.47, "O": 0.52, "Hf": 0.0, "Sc": 0.0, "Nb": 0.0}, "threshold_shift_V": -2.226, "largest_force_left_eV_per_angstrom": 0.085, "dopants": {"Nb": {"effective_coordination_number": 4.78, "oxygen_bond_angstrom": 1.906, "share_of_its_oxygens_on_Si": 0.2, "share_of_its_oxygens_on_Hf": 0.4}, "Sc": {"effective_coordination_number": 5.0, "oxygen_bond_angstrom": 2.093, "share_of_its_oxygens_on_Si": 0.37, "share_of_its_oxygens_on_Hf": 0.56}}, "Si_O_Si_bridges": 43, "oxygens_on_one_Si": 10, "O_O_bonds": 0}, "structure_from_the_learned_potentials": {"cell_angstrom": [10.5, 10.5, 29.0], "elements": "Si O O O O O O O O O Si O Si O O Si Si Si O O O O Si O O O O O Si O O Si O O O Si Si O O O O O O O O Si O Si O O Si Si Si O Si Si Si Si O O Si O O Si O O O Si O O Si O O O Hf Hf Hf O O Hf Hf O O O O Hf O O O Hf O O Hf O O O Hf O O Hf Hf Hf O Hf O O O O Hf O Hf O O O Hf Hf O O O O Hf O Hf O Hf O O O O Hf O O O O O O O Hf O O O O Hf Hf Sc O O O Sc Nb O O Sc O O O O O Nb O Sc O O O Sc Sc", "tags": "1011111110001011000010010010010011111100010010001011111110001100110001112112111111112222111212121212212112212222211121222121221212221121112112221111111111111111111111", "positions_angstrom": [[6.76, 4.369, 11.414], [1.604, 3.578, 8.6], [8.113, 3.503, 11.255], [0.251, 2.943, 10.923], [7.253, 5.779, 12.075], [8.218, 9.631, 9.745], [6.662, 0.374, 12.98], [6.21, 4.677, 9.908], [5.325, 9.909, 10.791], [5.848, 6.997, 8.963], [1.526, 3.075, 7.067], [8.261, 9.441, 5.336], [8.353, 0.873, 13.605], [1.726, 1.472, 7.002], [8.943, 8.028, 11.803], [9.116, 8.383, 10.245], [8.939, 3.014, 5.982], [4.393, 4.19, 7.009], [9.164, 0.213, 7.459], [5.529, 4.785, 5.951], [2.686, 9.881, 10.075], [5.599, 0.946, 6.165], [9.341, 0.075, 5.841], [5.167, 2.799, 15.992], [7.541, 5.536, 7.52], [2.897, 3.779, 6.404], [1.277, 7.991, 17.976], [0.413, 10.182, 5.58], [8.28, 0.438, 8.78], [1.48, 5.262, 10.605], [4.138, 5.215, 8.242], [7.196, 8.347, 5.968], [1.752, 5.819, 16.454], [6.461, 8.207, 12.465], [9.026, 1.649, 9.539], [9.22, 2.344, 10.984], [1.591, 8.851, 9.304], [7.49, 1.756, 14.795], [1.435, 9.415, 7.82], [3.192, 10.084, 5.931], [8.231, 4.339, 5.279], [8.869, 1.192, 12.068], [5.116, 2.912, 7.705], [6.744, 0.899, 8.494], [8.567, 7.004, 9.556], [7.1, 5.345, 5.961], [7.702, 2.66, 7.006], [7.386, 6.855, 8.464], [2.31, 7.42, 9.367], [7.171, 6.848, 5.28], [1.59, 3.667, 10.288], [5.032, 5.689, 9.483], [3.909, 3.287, 12.522], [5.506, 3.692, 12.151], [4.219, 9.965, 9.705], [7.737, 7.229, 12.556], [5.75, 9.66, 12.442], [1.708, 10.411, 6.563], [7.702, 8.119, 7.498], [9.097, 1.572, 5.19], [8.825, 5.756, 15.015], [7.48, 5.026, 15.402], [4.488, 10.1, 8.16], [6.295, 1.896, 7.303], [0.162, 8.791, 10.011], [3.334, 4.389, 13.539], [5.653, 8.899, 5.986], [4.717, 10.113, 6.551], [10.487, 3.394, 6.493], [2.949, 3.167, 11.095], [2.493, 6.506, 10.746], [4.062, 6.042, 10.708], [4.721, 6.018, 23.809], [7.212, 9.716, 18.079], [5.158, 5.912, 18.601], [6.16, 9.521, 22.283], [10.362, 2.538, 18.619], [6.661, 5.998, 20.113], [9.658, 6.588, 16.11], [7.641, 0.734, 19.609], [2.534, 7.689, 19.696], [4.407, 9.572, 13.287], [6.286, 2.483, 20.052], [9.338, 7.542, 18.812], [2.279, 6.02, 23.758], [0.909, 2.52, 22.278], [9.972, 9.52, 23.809], [5.045, 0.771, 21.991], [6.188, 7.566, 18.117], [5.051, 2.604, 18.199], [9.225, 0.783, 18.132], [10.294, 7.77, 21.995], [5.017, 9.323, 17.663], [5.046, 7.769, 21.996], [7.011, 1.775, 17.658], [10.295, 4.271, 21.993], [10.314, 9.512, 18.626], [2.279, 2.521, 23.751], [3.887, 4.379, 17.852], [8.825, 4.269, 23.386], [6.162, 2.52, 22.288], [7.687, 4.1, 19.734], [9.972, 6.02, 23.809], [7.578, 8.062, 19.607], [3.58, 9.17, 16.244], [5.045, 4.269, 21.995], [2.321, 0.768, 21.796], [1.201, 0.769, 18.346], [0.91, 6.021, 22.283], [2.279, 9.524, 23.756], [3.573, 4.268, 23.384], [7.53, 2.523, 23.765], [7.573, 4.266, 21.802], [6.328, 9.619, 20.251], [2.456, 4.246, 19.626], [7.942, 0.169, 16.487], [7.573, 0.775, 21.802], [1.13, 2.605, 20.22], [7.572, 7.77, 21.801], [4.72, 9.519, 23.807], [3.573, 0.768, 23.381], [8.862, 2.428, 19.995], [6.159, 6.019, 22.285], [3.782, 5.947, 20.051], [3.574, 7.768, 23.385], [7.53, 9.523, 23.756], [8.932, 9.679, 20.083], [2.323, 4.272, 21.797], [1.249, 9.406, 20.172], [8.824, 7.769, 23.385], [9.973, 2.519, 23.806], [10.294, 0.769, 21.991], [9.242, 4.591, 18.677], [9.487, 2.947, 16.571], [4.72, 2.517, 23.81], [3.706, 9.331, 19.445], [3.61, 2.538, 19.692], [2.72, 0.646, 19.611], [7.53, 6.021, 23.758], [9.59, 9.358, 16.661], [1.181, 6.038, 19.99], [2.322, 7.77, 21.801], [0.91, 9.52, 22.281], [8.826, 0.77, 23.386], [3.101, 8.098, 13.656], [4.076, 1.86, 13.24], [1.77, 3.082, 15.407], [5.999, 10.221, 15.953], [0.069, 5.989, 18.063], [2.454, 7.605, 16.388], [2.293, 7.433, 12.016], [4.341, 0.742, 18.096], [5.304, 1.171, 14.636], [6.442, 4.314, 18.079], [3.62, 6.724, 15.031], [8.614, 9.959, 14.398], [9.838, 4.71, 14.235], [8.45, 7.054, 14.016], [0.006, 3.092, 15.034], [1.149, 4.057, 18.15], [9.888, 8.433, 15.03], [1.407, 8.346, 14.833], [3.745, 7.284, 17.908], [9.936, 1.589, 14.154], [7.164, 3.308, 16.236], [3.159, 4.602, 15.524]]}, "structure_after_r2SCAN": {"cell_angstrom": [10.5, 10.5, 29.0], "elements": "Si O O O O O O O O O Si O Si O O Si Si Si O O O O Si O O O O O Si O O Si O O O Si Si O O O O O O O O Si O Si O O Si Si Si O Si Si Si Si O O Si O O Si O O O Si O O Si O O O Hf Hf Hf O O Hf Hf O O O O Hf O O O Hf O O Hf O O O Hf O O Hf Hf Hf O Hf O O O O Hf O Hf O O O Hf Hf O O O O Hf O Hf O Hf O O O O Hf O O O O O O O Hf O O O O Hf Hf Sc O O O Sc Nb O O Sc O O O O O Nb O Sc O O O Sc Sc", "tags": "1011111110001011000010010010010011111100010010001011111110001100110001112112111111112222111212121212212112212222211121222121221212221121112112221111111111111111111111", "positions_angstrom": [[6.736, 4.328, 11.34], [1.604, 3.578, 8.6], [8.116, 3.516, 11.183], [0.24, 2.975, 10.902], [7.172, 5.764, 11.974], [8.216, 9.628, 9.732], [6.59, 0.377, 12.836], [6.19, 4.638, 9.836], [5.258, 9.902, 10.748], [5.848, 6.997, 8.963], [1.526, 3.075, 7.067], [8.261, 9.441, 5.336], [8.204, 0.88, 13.524], [1.726, 1.472, 7.002], [8.875, 8.007, 11.795], [9.099, 8.375, 10.248], [8.939, 3.014, 5.982], [4.393, 4.19, 7.009], [9.164, 0.213, 7.459], [5.529, 4.785, 5.951], [2.606, 9.989, 10.049], [5.599, 0.946, 6.165], [9.341, 0.075, 5.841], [4.832, 2.795, 15.791], [7.541, 5.536, 7.52], [2.897, 3.779, 6.404], [0.864, 7.837, 17.84], [0.413, 10.182, 5.58], [8.28, 0.438, 8.78], [1.51, 5.3, 10.612], [4.138, 5.215, 8.242], [7.196, 8.347, 5.968], [1.423, 5.56, 16.186], [6.366, 8.186, 12.349], [9.053, 1.657, 9.493], [9.216, 2.348, 10.95], [1.575, 8.874, 9.325], [7.253, 1.702, 14.722], [1.435, 9.415, 7.82], [3.192, 10.084, 5.931], [8.231, 4.339, 5.279], [8.786, 1.184, 11.986], [5.116, 2.912, 7.705], [6.744, 0.899, 8.494], [8.58, 6.995, 9.535], [7.1, 5.345, 5.961], [7.702, 2.66, 7.006], [7.386, 6.855, 8.464], [2.369, 7.487, 9.442], [7.171, 6.848, 5.28], [1.578, 3.706, 10.269], [5.026, 5.692, 9.485], [3.886, 3.205, 12.353], [5.499, 3.616, 12.064], [4.14, 10.003, 9.692], [7.627, 7.208, 12.484], [5.676, 9.645, 12.375], [1.708, 10.411, 6.563], [7.702, 8.119, 7.498], [9.097, 1.572, 5.19], [8.586, 5.69, 14.945], [7.229, 4.959, 15.279], [4.488, 10.1, 8.16], [6.295, 1.896, 7.303], [0.144, 8.77, 10.015], [3.264, 4.263, 13.368], [5.653, 8.899, 5.986], [4.717, 10.113, 6.551], [10.487, 3.394, 6.493], [2.972, 3.147, 10.921], [2.531, 6.546, 10.83], [4.085, 6.035, 10.724], [4.314, 5.928, 23.679], [6.801, 9.627, 17.934], [4.758, 5.808, 18.479], [5.753, 9.431, 22.152], [9.954, 2.448, 18.518], [6.25, 5.91, 19.973], [9.378, 6.51, 16.073], [7.226, 0.638, 19.486], [2.14, 7.59, 19.574], [4.375, 9.584, 13.277], [5.863, 2.388, 19.897], [8.907, 7.442, 18.73], [1.872, 5.93, 23.628], [0.502, 2.43, 22.147], [9.565, 9.43, 23.679], [4.638, 0.681, 21.861], [5.732, 7.486, 17.978], [4.652, 2.489, 18.041], [8.84, 0.691, 18.013], [9.887, 7.68, 21.864], [4.63, 9.242, 17.418], [4.639, 7.679, 21.866], [6.637, 1.699, 17.517], [9.888, 4.181, 21.863], [9.915, 9.405, 18.526], [1.872, 2.431, 23.62], [3.509, 4.26, 17.731], [8.418, 4.179, 23.256], [5.756, 2.43, 22.157], [7.258, 3.994, 19.62], [9.565, 5.93, 23.679], [7.138, 7.978, 19.48], [3.342, 8.856, 15.915], [4.638, 4.179, 21.865], [1.914, 0.678, 21.665], [0.806, 0.677, 18.21], [0.503, 5.931, 22.153], [1.872, 9.434, 23.626], [3.166, 4.178, 23.253], [7.123, 2.433, 23.635], [7.166, 4.176, 21.672], [5.915, 9.542, 20.118], [2.066, 4.139, 19.502], [7.615, 0.087, 16.376], [7.166, 0.686, 21.672], [0.737, 2.513, 20.085], [7.165, 7.68, 21.671], [4.313, 9.429, 23.676], [3.166, 0.678, 23.25], [8.445, 2.331, 19.871], [5.752, 5.929, 22.155], [3.389, 5.836, 19.936], [3.167, 7.678, 23.254], [7.123, 9.434, 23.626], [8.518, 9.587, 19.95], [1.916, 4.182, 21.666], [0.869, 9.312, 20.032], [8.417, 7.68, 23.255], [9.566, 2.429, 23.676], [9.887, 0.68, 21.861], [8.807, 4.492, 18.577], [9.205, 2.907, 16.484], [4.314, 2.428, 23.679], [3.3, 9.232, 19.209], [3.21, 2.413, 19.523], [2.319, 0.536, 19.461], [7.123, 5.931, 23.628], [9.2, 9.232, 16.587], [0.78, 5.952, 19.872], [1.915, 7.68, 21.67], [0.503, 9.43, 22.151], [8.418, 0.68, 23.255], [3.075, 8.143, 13.863], [3.993, 1.734, 12.961], [1.598, 2.937, 15.273], [5.687, 10.166, 15.778], [-0.392, 5.902, 18.042], [2.044, 7.274, 16.298], [2.365, 7.464, 12.1], [3.921, 0.649, 17.841], [5.11, 1.12, 14.468], [6.057, 4.223, 17.928], [3.39, 6.486, 14.976], [8.455, 9.953, 14.294], [9.627, 4.683, 14.167], [8.236, 7.016, 13.973], [-0.179, 3.096, 15.011], [0.738, 3.996, 18.042], [9.642, 8.381, 14.952], [1.123, 8.182, 14.778], [3.286, 7.112, 17.799], [9.703, 1.646, 14.087], [6.855, 3.262, 16.155], [3.065, 4.4, 15.341]]}, "run_times": ["melt and quench of 2 cells with the learned potential PET-MAD, 64 runs (166 atoms): 2,977 to 4,756 s each on 4 vCPUs (AMD EPYC, Intel Xeon).", "r²SCAN relaxation, 128 runs (166 atoms): 106 to 1,069 s each on 16 vCPUs (AMD EPYC, Intel Xeon).", "HSE06 single point, 4 runs (166 atoms): 467 to 502 s each on 16 vCPUs (AMD EPYC)."]}